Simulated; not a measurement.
{"formula": "Mo2N", "space_group": "I4_1/amd", "property": "the elastic constants, and the bulk, shear and Young's moduli", "method": {"name": "small strains, starting from the crystal as relaxed in r²SCAN", "program": "our DFT code", "run_in": "r²SCAN", "as_run": ["Our DFT code strained the relaxed crystal, in r²SCAN."], "in_general": "The cell is strained slightly along each independent direction, its atoms are relaxed, and the elastic constants are read from the stresses, in the ground state's own method and magnetic order. The moduli are Hill's means for a dense polycrystal at 0 K. They say how a perfect crystal gives at first, and nothing of when it yields or breaks. Our DFT code, VASP or ABINIT gives the forces and stresses, and our own scripts fit the constants to them. Outside our DFT code they also relax the atoms, and they correct VASP's stress for its cutoff."}, "notes": ["Our DFT code strained the relaxed crystal, in r²SCAN."], "caution": "Some of these results are doubtful; see the notes after them.", "structure": {"origin_choice": 2, "cell": {"a": 4.256, "c": 7.922}, "sites": [["Mo", "8e", 0, 0.25, 0.1386], ["N", "4a", 0, 0.75, 0.125]], "relaxed_in": "r²SCAN", "starting_structure": "a measured one from the Crystallography Open Database"}, "values": {"bulk_modulus_in_GPa": 320, "shear_modulus_in_GPa": 92, "Young's_modulus_in_GPa": 252}, "notes_on_the_results": {"notes": ["Elastic constants in GPa (atoms relaxed under strains of about 2%, x along a and y in the plane of a and b): C₁₁ = 561, C₁₂ = 159, C₁₃ = 255, C₃₃ = 421, C₄₄ = 45.3, C₆₆ = 162.", "A polycrystal, by Hill's mean: bulk modulus 320 GPa, shear modulus 92.0 GPa, Young's modulus 252 GPa, Poisson's ratio 0.37. The crystal is so anisotropic that the mean is only a rough guide, since Reuss's and Voigt's bounds put the shear modulus between 75.3 and 109 GPa.", "The constants are rough, as the different strains' results disagree by up to 47 GPa.", "A strain moves atoms by up to 0.06 Å, so a constant may depend on the strain's size."], "on_the_method": {"caveats": ["The constants are rough, as the different strains' results disagree by up to 47 GPa."]}}, "run_times": {"this_calculation": ["Our DFT code, r²SCAN relaxation in a fixed cell for the elastic constants, 2 runs (6 atoms, 16×16×16 k-mesh): 2.1 min (11 steps) and 2.4 min (8 steps) on 16 vCPUs.", "Our DFT code, r²SCAN relaxation in a fixed cell for the elastic constants, 3 runs (6 atoms, 16×16×16 k-mesh): from 34 s (3 steps) to 3.9 min (4 steps) on 4 vCPUs, summing to 6.5 min.", "Our DFT code, r²SCAN single point for the elastic constants (6 atoms, 16×16×16 k-mesh): 26 s on 4 vCPUs (Intel Xeon Platinum 8488C).", "Together these used 99 vCPU-minutes."]}}